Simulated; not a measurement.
{"step": "Hf–O + H₂O → Hf–OH + H–O", "site": "one of the stack's own Hf–O bonds", "place": "0.6 Å into the orthorhombic HfO₂ from interface 1, orthorhombic HfO₂(100) under amorphous SiO₂", "stack": "orthorhombic HfO₂(100) on amorphous SiO₂", "series": ["the reactions of one bond (at Hf41–O241, one of the stack's own Hf–O bonds) in a stack of orthorhombic HfO₂(100) on amorphous SiO₂, by the reagent", "the step X–Y + H₂O → X–OH + H–Y (X and Y are the bond's own atoms), at the bonds of one interface in a stack of orthorhombic HfO₂(100) on amorphous SiO₂, at interface 1, orthorhombic HfO₂(100) under amorphous SiO₂"], "model": "The clean cell has 261 atoms and is 11.3 × 11.3 Å in the plane. It repeats 13 Å of orthorhombic HfO₂ and 13 Å of amorphous SiO₂, with no vacuum. The periodic stack has 13 Å of orthorhombic HfO₂(100), at its own lattice, and 13 Å of amorphous SiO₂, with two abrupt interfaces and no hydrogen. The crystal's longest axis is normal to the interfaces, so it is polarised along them, and not across them. The glass was melted and quenched between the crystal's faces, with springs to keep the crystal whole, on the learned potential NEP89, and then annealed on the learned potential PET-MAD, while a restraint kept the layers from polarising along the normal. This one was chosen from 8 that r²SCAN relaxed, by their energies, gaps, built-in fields and odd coordinations. r²SCAN aged it by keeping whichever of 210 local disturbances lowered it, and relaxed its atoms and its period. It is one model of many possible local structures.", "method": "Plane-wave PAW DFT in our DFT code, with waves that fade out about a cutoff of 510 eV and end at 561, the one k-point (¼, ¼, ¼) and 0.01 eV of Gaussian smearing. A model of springs sketched routes for this step, with its possible partners and the sides from which they meet. A learned potential followed those, and proposed 4 routes. The meta-GGA r²SCAN took a single point at each one's top, and relaxed the ends of the lowest 2, with all atoms free in a fixed lattice. It ran a climbing-image nudged elastic band of five inner images on 2 of them, and the one with about the lowest top is given, with a preference for the named bonds and for low ends. The screened hybrid HSE06 then relaxed that route's ends and band again. The values in the double range-separated hybrid HISS are single points on HSE06's structures. The values in r²SCAN+rVV10 and the GGA RPBE are single points on r²SCAN's structures. The periodic images of each stage's fitted dipole are removed by this study's own model of layered dielectrics. Every functional's start, top and end were solved with a search for lower electronic states. This is one step at one site of one model, and another mechanism can be lower. The energies have no vibrations, tunnelling or temperature.", "known_errors": "Against 10 measured activation energies of H₂'s reaction with dangling bonds and of the H's loss, with zero-point terms, HSE06 was 0.35 eV off on average (16% of their size). That missed our marks, but beat predicting no change between like cases. The others' mean misses were: HISS 0.36 eV (17%), r²SCAN 0.39 eV (18%). At the Si and Ge of a channel, its barriers counted from H₂ in the gas were on average 0.33 eV too low (21%), and its energies to free an H atom 0.48 eV too high (18%). Some of the measured barriers count from H₂ dissolved in the oxide, which could move that first error by 0.1 eV (6%) either way. Those are all in Si, SiGe, SiC or SiO₂, and no other material's, passivant's or step's energy was checked. In 162 cases drawn at random, a wider search from another seed found a top over 0.1 eV lower in r²SCAN for 11, by up to 1.05 eV (65% of its barrier). In 124 cases, VASP's r²SCAN barrier on the same structures differed by 0.01 eV on average (0.9%).", "conventions": "The reaction energy is the end's less the start's. Each is this route's own local minimum, with the reactants or the products side by side, and their lowest form can lie well under it. Atoms keep their numbers in the clean stack, but for added ones and the site's own H, which follow those, and z runs across the layers. Each near atom is given in one periodic image, so a bond may cross the cell's edge. An IAO charge is an atom's charge in our DFT code's intrinsic atomic orbitals.", "bonds_in_HSE06": {"broken": ["Hf41–O241", "Hf46–O262", "Hf48–O241", "O262–H264"], "formed": ["Hf41–O262", "Hf42–O199", "Hf46–O98", "Hf48–O262", "O241–H264"]}, "barrier_eV": {"HSE06": 0.99, "HISS": 0.95, "r²SCAN": 1.03, "r²SCAN+rVV10": 1.04, "RPBE": 1.13}, "reverse_barrier_eV": {"HSE06": 0.83, "HISS": 0.89, "r²SCAN": 0.76, "r²SCAN+rVV10": 0.73, "RPBE": 0.51}, "reaction_energy_eV": {"HSE06": 0.16, "HISS": 0.06, "r²SCAN": 0.27, "r²SCAN+rVV10": 0.31, "RPBE": 0.62}, "eV over the neutral site alone and H₂O in the gas": {"start": {"HSE06": -0.48, "HISS": -0.6, "r²SCAN": -0.77, "r²SCAN+rVV10": -1.03, "RPBE": 0.01}, "top": {"HSE06": 0.5, "HISS": 0.35, "r²SCAN": 0.26, "r²SCAN+rVV10": 0.01, "RPBE": 1.14}, "end": {"HSE06": -0.33, "HISS": -0.54, "r²SCAN": -0.5, "r²SCAN+rVV10": -0.72, "RPBE": 0.63}}, "agreement_of_the_functionals": {"spread_of_the_barrier": "0.18 eV, or 18% of HSE06's barrier", "all_give_the_reaction_energy_one_sign": true}, "paths": {"HSE06": {"distance_along_it_angstrom": [0.0, 2.02, 4.05, 6.19, 8.06, 9.88, 10.96], "uncorrected_energy_eV": [0.0, 0.72, 0.61, 0.98, 0.53, 0.2, 0.15], "lengths_angstrom": {"Hf41–O241": [2.35, 2.59, 3.01, 3.31, 3.66, 3.84, 3.91], "Hf41–O262": [3.61, 3.18, 3.25, 2.29, 2.1, 2.08, 2.09], "Hf42–O199": [3.37, 3.47, 3.34, 3.27, 3.05, 2.94, 2.27], "Hf46–O98": [2.9, 2.64, 2.63, 2.81, 2.44, 2.47, 2.38], "Hf46–O262": [2.37, 2.6, 2.42, 2.33, 3.18, 3.73, 3.83], "Hf48–O241": [2.07, 2.27, 2.38, 2.4, 2.48, 3.54, 3.61], "Hf48–O262": [3.94, 4.09, 4.18, 3.61, 2.14, 2.02, 2.02], "O241–H264": [2.53, 1.13, 0.97, 0.98, 0.97, 0.97, 0.97], "O262–H264": [0.97, 1.32, 2.97, 3.53, 3.2, 2.83, 2.73]}}, "r²SCAN": {"distance_along_it_angstrom": [0.0, 1.98, 3.93, 5.91, 7.5, 9.57, 10.68], "uncorrected_energy_eV": [0.0, 0.67, 0.61, 1.03, 0.72, 0.3, 0.26], "lengths_angstrom": {"Hf41–O241": [2.35, 2.64, 3.08, 3.31, 3.6, 3.84, 3.92], "Hf41–O262": [3.61, 3.25, 3.24, 2.31, 2.14, 2.08, 2.09], "Hf42–O199": [3.38, 3.46, 3.34, 3.29, 3.18, 2.97, 2.28], "Hf46–O98": [2.91, 2.66, 2.67, 2.84, 2.47, 2.53, 2.43], "Hf46–O262": [2.36, 2.55, 2.43, 2.33, 2.93, 3.72, 3.83], "Hf48–O241": [2.08, 2.29, 2.39, 2.4, 2.41, 3.53, 3.6], "Hf48–O262": [3.96, 4.15, 4.16, 3.61, 2.27, 2.02, 2.02], "O241–H264": [2.49, 1.03, 0.97, 0.98, 0.97, 0.97, 0.97], "O262–H264": [0.98, 1.54, 3.13, 3.52, 3.22, 2.8, 2.71]}}}, "hydrogen's_vibrations_in_r²SCAN": {"moving_atoms_with_all_others_held": ["H264"], "harmonic_modes_per_cm": {"start": [589, 1295, 3432], "top": [512, 1113, 3409], "end": [638, 911, 3499]}, "note": "The top's unstable mode needs atoms that are held here, so it isn't among these, and the top's zero-point term keeps a mode too many.", "zero_point_energy_to_add_eV": {"barrier": {"H": -0.017, "D": -0.012}, "reverse_barrier": {"H": -0.001, "D": -0.001}, "reaction_energy": {"H": -0.017, "D": -0.012}}}, "rates": {"about": "Estimates as (kT/h) exp(−barrier/kT), with any zero-point term above, and with no entropy or tunnelling. They are for atoms that already lie as at that end, so the supply of a reactant isn't in them. A barrier under 0.15 eV has none, nor has a path with no top between its ends, or an end that is held or that lies over a dip. The isotope ratio is from the harmonic partition functions of the modes above. An error of 0.1 eV is a factor of 18 at 125 °C, and of 6 at 400 °C.", "forward at 125 °C": {"log10_per_second": {"HSE06": 0.6, "HISS": 1.1, "r²SCAN": 0.1, "r²SCAN+rVV10": 0.0, "RPBE": -1.2}, "spread_in_decades": 2.3, "rate_over_that_with_D_for_every_moving_H": 1.1}, "forward at 400 °C": {"log10_per_second": {"HSE06": 5.9, "HISS": 6.2, "r²SCAN": 5.6, "r²SCAN+rVV10": 5.5, "RPBE": 4.8}, "spread_in_decades": 1.4, "rate_over_that_with_D_for_every_moving_H": 1.1}, "reverse at 125 °C": {"log10_per_second": {"HSE06": 2.4, "HISS": 1.7, "r²SCAN": 3.3, "r²SCAN+rVV10": 3.7, "RPBE": 6.5}, "spread_in_decades": 4.8, "rate_over_that_with_D_for_every_moving_H": 1.0}, "reverse at 400 °C": {"log10_per_second": {"HSE06": 6.9, "HISS": 6.5, "r²SCAN": 7.5, "r²SCAN+rVV10": 7.7, "RPBE": 9.3}, "spread_in_decades": 2.8, "rate_over_that_with_D_for_every_moving_H": 1.0}}, "electrons_in_HSE06": {"gap of orthorhombic HfO₂, eV": 6.03, "start": {"iao_charges": {"O262": -0.72, "H263": 0.4, "H264": 0.41, "Hf41": 1.58, "O241": -0.84}}, "top": {"iao_charges": {"O262": -0.83, "H263": 0.4, "H264": 0.42, "Hf41": 1.57, "O241": -0.8}, "localised orbitals over the valence edge of orthorhombic HfO₂": [{"eV": 5.75, "spin": "both", "filling": 0.0, "largest_shares": {"Hf48": 0.44, "O107": 0.08}}]}, "end": {"iao_charges": {"O262": -0.71, "H263": 0.39, "H264": 0.41, "Hf41": 1.59, "O241": -0.81}}}, "ends_in_HSE06": {"start": [{"atom": "O262", "bonds_angstrom": {"H263": 0.97, "H264": 0.973, "Hf46": 2.369}, "bond_angles_degrees": [104.3, 104.3, 134.1]}, {"atom": "H263", "bonds_angstrom": {"O262": 0.97}}, {"atom": "H264", "bonds_angstrom": {"O262": 0.973}}, {"atom": "Hf41", "bonds_angstrom": {"O92": 2.078, "O214": 2.113, "O107": 2.122, "O120": 2.127, "O121": 2.132, "O190": 2.149, "O241": 2.348}}, {"atom": "O241", "bonds_angstrom": {"Si165": 1.668, "Hf48": 2.075, "Hf41": 2.348}, "bond_angles_degrees": [96.5, 100.1, 139.4]}], "end": [{"atom": "O262", "bonds_angstrom": {"H263": 0.991, "Hf48": 2.02, "Hf41": 2.093}, "bond_angles_degrees": [113.1, 114.4, 123.8]}, {"atom": "H263", "bonds_angstrom": {"O262": 0.991}}, {"atom": "H264", "bonds_angstrom": {"O241": 0.968}}, {"atom": "Hf41", "bonds_angstrom": {"O121": 2.085, "O214": 2.086, "O262": 2.093, "O120": 2.097, "O92": 2.153, "O107": 2.167, "O190": 2.221}}, {"atom": "O241", "bonds_angstrom": {"H264": 0.968, "Si165": 1.633}, "bond_angles_degrees": [120.3]}]}, "near_atoms_in_HSE06_angstrom": {"start": {"H264": [1.85, -2.17, -0.77], "O241": [1.21, 0.23, -1.27], "O145": [-1.61, -0.11, -0.86], "Si165": [1.57, 1.57, -0.34], "O240": [-1.14, -0.42, 2.05], "Hf48": [-0.35, -0.53, -2.41], "O239": [0.23, 2.4, 0.15], "O197": [0.01, -2.33, -1.34], "H263": [2.95, -2.21, 0.3], "Si154": [-3.01, -0.05, -0.11], "O213": [2.46, 1.41, 1.0], "O211": [1.29, -0.53, 2.8], "Si172": [-0.16, -0.01, 3.26], "O190": [2.53, 2.21, -1.5], "O147": [0.13, 2.75, -2.31], "O262": [2.81, -2.1, -0.65], "O237": [-3.31, 1.31, 0.69], "O107": [1.04, 0.12, -4.06], "Hf41": [2.77, 0.66, -2.97], "O210": [3.37, -1.93, 2.07], "O118": [-0.14, -2.12, -3.88], "O243": [2.15, -4.17, -2.09], "Hf42": [0.39, -4.0, -2.92], "O199": [1.04, 4.65, -0.91], "O254": [5.03, -0.81, 0.48], "O120": [2.15, 2.38, -4.06], "O214": [4.6, 0.38, -1.95], "O121": [2.84, -1.44, -3.33], "Si169": [5.39, -0.68, -1.04], "Si162": [4.98, -1.76, 1.78], "Hf46": [3.71, -3.14, -2.58], "Hf37": [1.65, -1.68, -5.14], "O233": [5.42, -2.09, -1.8], "O98": [1.76, -3.7, -4.65], "O92": [4.03, 0.75, -4.62], "O127": [5.03, 2.99, -3.45]}, "top, those over 0.1 Å from the start": {"H264": [0.0, 0.0, 0.0], "O241": [0.77, 0.22, -0.55], "O145": [-1.7, -0.16, -0.88], "Si165": [1.49, 1.67, -0.13], "Hf48": [-0.42, -0.56, -2.49], "O239": [0.22, 2.64, 0.29], "O197": [-0.11, -2.28, -1.38], "H263": [2.46, -1.24, -0.68], "O213": [2.45, 1.58, 1.15], "O190": [2.37, 1.94, -1.46], "O262": [3.0, -1.15, -1.47], "O107": [1.09, 0.04, -3.87], "Hf41": [2.96, 0.54, -3.02], "O243": [2.11, -3.82, -1.95], "O214": [4.76, 0.49, -2.05], "O121": [3.26, -1.39, -3.85], "Si169": [5.29, -0.68, -1.08], "Hf46": [3.72, -3.03, -2.64], "O92": [4.14, 0.83, -4.67]}, "end, those over 0.1 Å from the start": {"H264": [-0.1, 0.62, 0.34], "O241": [0.86, 0.7, 0.43], "Si165": [1.6, 2.11, 0.07], "Hf48": [-0.43, -0.73, -2.62], "O239": [0.44, 3.26, 0.29], "O197": [-0.26, -2.38, -1.39], "H263": [1.29, -0.19, -0.78], "O213": [2.79, 2.25, 1.12], "O211": [1.32, -0.44, 2.95], "O190": [2.28, 2.1, -1.42], "O147": [0.09, 3.0, -2.22], "O262": [1.36, -0.35, -1.75], "O107": [1.03, 0.03, -4.19], "O118": [-0.05, -2.26, -3.94], "O243": [2.11, -3.65, -1.91], "Hf42": [0.39, -4.22, -2.61], "O199": [0.85, 5.25, -1.33], "O254": [4.79, -0.72, 0.36], "O121": [3.05, -1.38, -3.55], "Si169": [5.32, -0.66, -1.11], "Si162": [4.89, -1.61, 1.69], "Hf46": [3.7, -3.17, -2.87], "O233": [5.29, -2.08, -1.86], "O98": [2.09, -3.67, -4.55]}}, "other_routes_in_r²SCAN": ["Its top lies 0.32 eV under the given one's, and in it Si169–O242 also breaks and Si169–O262 also forms."], "run_times": ["r²SCAN relaxation in our DFT code (261 atoms): 95 s on 16 vCPUs (AMD EPYC).", "r²SCAN single point with a search for lower states in our DFT code (261 atoms): 261 s on 16 vCPUs (AMD EPYC).", "sketches of the reaction's routes from a model of springs: 4 s on 2 vCPUs (AMD EPYC).", "searches for saddles and their ends with a learned potential, and not DFT (264 atoms): 29 s on one shared H100.", "r²SCAN single point in our DFT code, 4 runs (264 atoms): 147 to 324 s each on 16 vCPUs (Intel Xeon).", "r²SCAN relaxation of a reaction's end in our DFT code, 4 runs (264 atoms): 215 to 1,280 s each on 16 vCPUs (AMD EPYC, Intel Xeon).", "r²SCAN elastic band in our DFT code, 2 runs (264 atoms): 960 to 1,620 s each on 32 vCPUs (AMD EPYC, Intel Xeon).", "r²SCAN single point with a search for lower states in our DFT code, 3 runs (264 atoms): 178 to 699 s each on 32 vCPUs (AMD EPYC, Intel Xeon).", "HSE06 relaxation in our DFT code (261 atoms): 481 s on 32 vCPUs (AMD EPYC).", "HSE06 single point with a search for lower states in our DFT code (261 atoms): 63 s on one H200.", "HSE06 relaxation of a reaction's end in our DFT code, 2 runs (264 atoms): 396 to 425 s each on 32 vCPUs (AMD EPYC).", "HSE06 elastic band in our DFT code (264 atoms): 5,118 s on 32 vCPUs (AMD EPYC).", "HSE06 single point with a search for lower states in our DFT code, 3 runs (264 atoms): 1,690 to 5,555 s each on 32 vCPUs (Intel Xeon).", "HISS single point with a search for lower states in our DFT code, 3 runs (264 atoms): 1,687 to 1,872 s each on 32 vCPUs (AMD EPYC, Intel Xeon).", "HISS single point with a search for lower states in our DFT code (261 atoms): 75 s on one H200.", "RPBE single point with a search for lower states in our DFT code, 3 runs (264 atoms): 95 to 162 s each on 32 vCPUs (AMD EPYC, Intel Xeon).", "RPBE single point with a search for lower states in our DFT code (261 atoms): 12 s on one H100.", "r²SCAN+rVV10 single point with a search for lower states in our DFT code, 3 runs (264 atoms): 155 to 181 s each on 32 vCPUs (AMD EPYC).", "r²SCAN+rVV10 single point with a search for lower states in our DFT code (261 atoms): 14 s on one H100.", "r²SCAN displacements of hydrogen in our DFT code, 3 runs (264 atoms): 369 to 479 s each on 16 vCPUs (AMD EPYC, AMD EPYC 9755, Intel Xeon 6975P-C)."]}